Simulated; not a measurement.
{"subject": "Diffusion of Al in place of Si, with one Si vacancy, along the (103)[010] symmetric tilt boundary of MoSi2 (C11b)", "series": ["Vacancies, alone or with a guest, diffusing along the (103)[010] symmetric tilt boundary of MoSi2 (C11b), in which the moving element changes", "Diffusion of Al in place of Si, with one Si vacancy, along grain boundaries of MoSi2 (C11b), in which the boundary changes"], "method": "Plane-wave PAW r²SCAN, at a cutoff of 450 eV, with no spin–orbit coupling, zero-point energy, tunnelling or entropy. The periodic cell has 180 sites and one defect, 10.1 Å from its images. Its size is fixed, as are the atoms at its second boundary, 12.1 Å away. The perfect crystal's cell has 81 sites, and meshes that are about as dense. The perfect crystal's lowest form was also relaxed in r²SCAN in a cell of 432 sites. That changes its lowest energy by -0.74 eV in r²SCAN, -0.63 eV in PBEsol and -0.62 eV in RPBE, and the segregation energies count from there. The perfect crystal's barriers are still the smaller cell's. A learned potential proposed the defect's forms and the hops between them, some of several atoms at once, within about 4.5 Å of the boundary. An optimiser of ours then relaxed on r²SCAN's forces the forms that might be lowest, and the forms and saddles of the lowest routes, aiming at 0.03 eV/Å, on 4 k-points and with a Gaussian smearing of 0.25 eV. Those runs had no spin. It passed by those of the host's hops that the potential, corrected by the case's DFT results, put about 0.3 eV or more under their route's top. Hops in which atoms pass from site to site in a ring round the cell, or that take an antisite about half its width from the rest of the defect, were left out. Each relaxed hop was traced from end to end, in steps that move no atom by more than about 1 Å, so a short one may have no points but its ends and its top. No frequencies were calculated. Each energy is a single point on 24 k-points, with a search for lower electronic states, extrapolated from a smearing of 0.15 eV. There the program solves a few k-points and interpolates to the rest, and the search's trials take a coarser mesh. The other methods are such single points on r²SCAN's deciding structures, on 24 k-points, scaled to their own volume of MoSi2: PBEsol (300 eV, lengths × 0.9978) and RPBE (300 eV, lengths × 1.0101). Lengths, charges and moments are r²SCAN's. A route is a chain of hops that carries Al on without end, at least partly along the named direction, and its migration barrier is its highest point over that defect's lowest form. A guest and its vacancy or extra atom travel together, within about half the cell's width, so routes on which they part are left out. Of the host's atoms only Si was sent from site to site, so forms and routes with antisites weren't sought, though any that turned up count. They could raise or lower the barrier. Each migration barrier counts from the lowest state in its own cell, so where the boundary binds the mover it can have a higher one than the crystal and still carry more.", "known_errors": "In random cases without a gap, a second search, twice as hard and on another potential, changed the easiest direction's value by 0.03 eV on average (2% of the mean value), and by over 0.1 eV in 4 of 32, and the other direction's by 0.02 eV on average (1% of the mean value), and by over 0.1 eV in 3 of 32. In tests, mostly of metals' grain boundaries, a new search in a cell of about twice the area changed the easiest direction's value by 0.15 eV on average (8% of the mean value), and by over 0.1 eV in 7 of 12, and the other direction's by 0.13 eV on average (6% of the mean value), and by over 0.1 eV in 3 of 11. One ordered boundary or interface at 0 K isn't a real one, which is more disordered and has many routes. In MoSi2 and WSi2 a defect's energy can converge slowly with the cell's size. So a weak binding's sign may differ at a lower coverage. ", "lab_check": "Too few measurements could be compared to pass or fail our migration barriers in conducting compounds. The mean error of r²SCAN was 1.56 eV for 3 loosely measured activation energies of guests in films of TiN (205% of their size, with all of ours too high). Such measurements disagree widely, and a film may have open gaps between its grains.", "clean_boundary": {"method": "r²SCAN", "crystal": "C11b", "disorientation_deg": 78.4, "energy_J_m2": 0.788, "excess_volume_A": -0.0, "work_of_separation_J_m2": 4.03, "roomiest_hole_radius_A": 1.75, "roomiest_hole_radius_in_the_bulk_A": 1.73, "repeat_in_coincidence_cells": 1, "found_by": "A search of 3,470 trials on interatomic potentials, ranked by the learned PET-MAD, varied the grains' slide, the boundary's number of atoms and its repeat, at the crystal's composition. r²SCAN relaxed the lowest candidates, and this is the lowest of those that ended soundly, or the simplest that ties with it."}, "in_the_perfect_crystal": [{"defect": "Al in place of Si, with one Si vacancy", "searched": {"PET-MAD": {"starts": 42, "forms": 11, "paths": 26}, "r²SCAN": {"forms": 10, "paths": 2, "further_tops_looked_at": 1}}, "forms": [{"form": "A", "Al": {"neighbours_A": {"Si": [2.56, 2.56, 2.64, 2.72, 2.95, 2.95, 3.31, 3.31], "Mo": [2.6, 2.63, 2.7, 2.7, 2.83]}, "next_atom_beyond_those_A": 4.03, "Voronoi_volume_A3": 15.2, "from_the_nearest_Si_site_A": 0.2, "Bader_charge_e": 1.86}, "emptiest_Si_site_before_it_was_emptied": {"neighbours_A": {"Si": [2.58, 2.63, 2.63, 2.63, 2.63, 3.2, 3.2, 3.2, 3.2], "Mo": [2.6, 2.6, 2.6, 2.6, 2.62]}, "next_atom_beyond_those_A": 4.11, "Voronoi_volume_A3": 13.4}, "nearest_atom_to_that_site_now_A": 2.43, "Al_to_that_A": 2.43, "over_the_lowest_form_eV": {"r²SCAN": 0.0}}, {"form": "B", "Al": {"neighbours_A": {"Si": [2.59, 2.61, 2.62, 2.62, 2.62, 3.17, 3.18, 3.18, 3.19], "Mo": [2.63, 2.65, 2.66, 2.66, 2.66]}, "next_atom_beyond_those_A": 4.12, "Voronoi_volume_A3": 13.6, "from_the_nearest_Si_site_A": 0.02, "Bader_charge_e": 1.95}, "emptiest_Si_site_before_it_was_emptied": {"neighbours_A": {"Si": [2.58, 2.63, 2.63, 2.63, 2.63, 3.2, 3.2, 3.2, 3.2], "Mo": [2.6, 2.6, 2.6, 2.6, 2.62]}, "next_atom_beyond_those_A": 4.11, "Voronoi_volume_A3": 13.4}, "nearest_atom_to_that_site_now_A": 2.46, "Al_to_that_A": 6.41, "over_the_lowest_form_eV": {"r²SCAN": 0.04}}, {"form": "C", "Al": {"neighbours_A": {"Si": [2.59, 2.61, 2.61, 2.62, 2.65, 3.15, 3.15, 3.2, 3.2], "Mo": [2.61, 2.64, 2.67, 2.67, 2.68]}, "next_atom_beyond_those_A": 4.12, "Voronoi_volume_A3": 13.6, "from_the_nearest_Si_site_A": 0.04, "Bader_charge_e": 1.95}, "emptiest_Si_site_before_it_was_emptied": {"neighbours_A": {"Si": [2.58, 2.63, 2.63, 2.63, 2.63, 3.2, 3.2, 3.2, 3.2], "Mo": [2.6, 2.6, 2.6, 2.6, 2.62]}, "next_atom_beyond_those_A": 4.11, "Voronoi_volume_A3": 13.4}, "nearest_atom_to_that_site_now_A": 2.45, "Al_to_that_A": 4.48, "over_the_lowest_form_eV": {"r²SCAN": 0.06}}, {"form": "D", "Al": {"neighbours_A": {"Si": [2.57, 2.57, 2.57, 2.63, 2.63, 3.17, 3.17, 3.28], "Mo": [2.64, 2.64, 2.65, 2.68, 2.68]}, "next_atom_beyond_those_A": 4.01, "Voronoi_volume_A3": 13.7, "from_the_nearest_Si_site_A": 0.05, "Bader_charge_e": 1.93}, "emptiest_Si_site_before_it_was_emptied": {"neighbours_A": {"Si": [2.58, 2.63, 2.63, 2.63, 2.63, 3.2, 3.2, 3.2, 3.2], "Mo": [2.6, 2.6, 2.6, 2.6, 2.62]}, "next_atom_beyond_those_A": 4.11, "Voronoi_volume_A3": 13.4}, "nearest_atom_to_that_site_now_A": 2.46, "Al_to_that_A": 3.16, "over_the_lowest_form_eV": {"r²SCAN": 0.18}}], "main_hops": [{"hop": 1, "between_forms": ["A", "A"], "atoms_that_move_A": [["Al", 2.23]], "Al_at_the_top": {"neighbours_A": {"Mo": [2.43, 2.43], "Si": [2.58, 2.58, 2.58, 2.58]}, "next_atom_beyond_those_A": 3.23, "Voronoi_volume_A3": 16.6, "Bader_charge_e": 1.91}, "top_over_its_two_ends_eV": {"r²SCAN": [0.51, 0.51]}, "top_over_the_lowest_form_eV": {"r²SCAN": 0.51}}, {"hop": 2, "between_forms": ["A", "D"], "atoms_that_move_A": [["Si", 2.35]], "Si_at_the_top": {"neighbours_A": {"Mo": [2.36, 2.38], "Si": [2.54, 2.58, 2.65], "Al": [2.61]}, "next_atom_beyond_those_A": 3.1, "Voronoi_volume_A3": 16.5, "Bader_charge_e": -0.12}, "top_over_its_two_ends_eV": {"r²SCAN": [0.6, 0.42]}, "top_over_the_lowest_form_eV": {"r²SCAN": 0.6}}], "lowest_route_in_any_direction": {"hops_in_a_repeat": 10, "repeat_A": 4.53, "highest_hop": 2, "migration_barrier_eV": {"r²SCAN": 0.6, "PBEsol": 0.62, "RPBE": 0.56}}}], "at_the_boundary": [{"defect": "Al in place of Si, with one Si vacancy", "searched": {"PET-MAD": {"starts": 174, "forms": 151, "paths": 346}, "r²SCAN": {"forms": 27, "paths": 18, "further_tops_looked_at": 18}}, "forms": [{"form": "A", "Al": {"height_A": 0.0, "neighbours_A": {"Si": [2.55, 2.55, 2.61, 2.62, 2.73, 3.12, 3.12, 3.12, 3.24], "Mo": [2.61, 2.64, 2.67, 2.67]}, "next_atom_beyond_those_A": 4.02, "Voronoi_volume_A3": 14.9, "from_the_nearest_Si_site_A": 0.06, "Bader_charge_e": 1.86}, "emptiest_Si_site_before_it_was_emptied": {"height_A": 0.0, "neighbours_A": {"Si": [2.57, 2.57, 2.69, 2.69, 3.2, 3.2, 3.24, 3.24], "Mo": [2.57, 2.57, 2.58, 2.58, 2.66, 2.66]}, "next_atom_beyond_those_A": 4.03, "Voronoi_volume_A3": 13.4}, "nearest_atom_to_that_site_now_A": 2.44, "Al_to_that_A": 2.71, "over_the_lowest_form_eV": {"r²SCAN": 0.0}}, {"form": "B", "Al": {"height_A": 2.03, "neighbours_A": {"Si": [2.55, 2.6, 2.6, 2.61, 2.61, 3.12, 3.13, 3.18, 3.21], "Mo": [2.64, 2.65, 2.66, 2.67, 2.67]}, "next_atom_beyond_those_A": 4.04, "Voronoi_volume_A3": 13.5, "from_the_nearest_Si_site_A": 0.05, "Bader_charge_e": 1.99}, "emptiest_Si_site_before_it_was_emptied": {"height_A": 0.0, "neighbours_A": {"Si": [2.57, 2.57, 2.69, 2.69, 3.2, 3.2, 3.24, 3.24], "Mo": [2.57, 2.57, 2.58, 2.58, 2.66, 2.66]}, "next_atom_beyond_those_A": 4.03, "Voronoi_volume_A3": 13.4}, "nearest_atom_to_that_site_now_A": 2.43, "Al_to_that_A": 4.12, "over_the_lowest_form_eV": {"r²SCAN": 0.09}}, {"form": "C", "Al": {"height_A": 1.95, "neighbours_A": {"Mo": [2.63, 2.63, 2.64, 2.64, 2.73], "Si": [2.64, 2.65, 2.66, 2.66, 3.12, 3.13, 3.17, 3.18]}, "next_atom_beyond_those_A": 3.87, "Voronoi_volume_A3": 15.1, "from_the_nearest_Si_site_A": 0.11, "Bader_charge_e": 1.66}, "emptiest_Si_site_before_it_was_emptied": {"height_A": 0.0, "neighbours_A": {"Si": [2.57, 2.57, 2.69, 2.69, 3.2, 3.2, 3.24, 3.24], "Mo": [2.57, 2.57, 2.58, 2.58, 2.66, 2.66]}, "next_atom_beyond_those_A": 4.03, "Voronoi_volume_A3": 13.4}, "nearest_atom_to_that_site_now_A": 2.44, "Al_to_that_A": 2.46, "over_the_lowest_form_eV": {"r²SCAN": 0.45}}, {"form": "D", "Al": {"height_A": 2.0, "neighbours_A": {"Si": [2.55, 2.58, 2.62, 2.71, 2.89, 2.94, 3.27, 3.32], "Mo": [2.61, 2.64, 2.7, 2.7, 2.84]}, "next_atom_beyond_those_A": 4.04, "Voronoi_volume_A3": 15.0, "from_the_nearest_Si_site_A": 0.16, "Bader_charge_e": 1.88}, "emptiest_Si_site_before_it_was_emptied": {"height_A": 2.02, "neighbours_A": {"Si": [2.58, 2.59, 2.62, 2.63, 2.63, 3.2, 3.2, 3.2, 3.24], "Mo": [2.59, 2.61, 2.61, 2.61, 2.63]}, "next_atom_beyond_those_A": 4.04, "Voronoi_volume_A3": 13.3}, "nearest_atom_to_that_site_now_A": 2.42, "Al_to_that_A": 2.47, "over_the_lowest_form_eV": {"r²SCAN": 1.12}}, {"form": "E", "Al": {"height_A": 2.04, "neighbours_A": {"Si": [2.54, 2.56, 2.67, 2.7, 2.9, 2.92], "Mo": [2.59, 2.63, 2.69, 2.72, 2.86]}, "next_atom_beyond_those_A": 3.32, "Voronoi_volume_A3": 15.1, "from_the_nearest_Si_site_A": 0.28, "Bader_charge_e": 1.91}, "emptiest_Si_site_before_it_was_emptied": {"height_A": 2.02, "neighbours_A": {"Si": [2.57, 2.62, 2.62, 2.62, 2.63, 3.17, 3.19, 3.2, 3.2], "Mo": [2.59, 2.59, 2.62, 2.63, 2.63]}, "next_atom_beyond_those_A": 4.04, "Voronoi_volume_A3": 13.3}, "nearest_atom_to_that_site_now_A": 2.35, "Al_to_that_A": 2.35, "over_the_lowest_form_eV": {"r²SCAN": 1.24}}, {"form": "F", "Al": {"height_A": 0.1, "neighbours_A": {"Si": [2.6, 2.74, 2.74, 3.16, 3.16, 3.17, 3.26], "Mo": [2.61, 2.61, 2.63, 2.63, 2.74, 2.74]}, "next_atom_beyond_those_A": 3.91, "Voronoi_volume_A3": 15.5, "from_the_nearest_Si_site_A": 0.1, "Bader_charge_e": 1.51}, "emptiest_Si_site_before_it_was_emptied": {"height_A": 2.02, "neighbours_A": {"Si": [2.57, 2.62, 2.62, 2.62, 2.63, 3.17, 3.19, 3.2, 3.2], "Mo": [2.59, 2.59, 2.62, 2.63, 2.63]}, "next_atom_beyond_those_A": 4.04, "Voronoi_volume_A3": 13.3}, "nearest_atom_to_that_site_now_A": 2.43, "Al_to_that_A": 2.49, "over_the_lowest_form_eV": {"r²SCAN": 1.51}}], "main_hops": [{"hop": 1, "between_forms": ["one that isn't listed", "E"], "atoms_that_move_A": [["Si", 2.28]], "Si_at_the_top": {"height_A": 2.13, "neighbours_A": {"Mo": [2.37, 2.38], "Si": [2.44, 2.48, 2.71], "Al": [2.71]}, "next_atom_beyond_those_A": 3.04, "Voronoi_volume_A3": 16.3, "Bader_charge_e": -0.06}, "top_over_the_lowest_form_eV": {"r²SCAN": 1.67}}, {"hop": 2, "between_forms": ["one that isn't listed", "one that isn't listed"], "atoms_that_move_A": [["Si", 2.28]], "Si_at_the_top": {"height_A": 2.13, "neighbours_A": {"Mo": [2.37, 2.38], "Si": [2.44, 2.48, 2.72], "Al": [2.71]}, "next_atom_beyond_those_A": 3.03, "Voronoi_volume_A3": 16.3, "Bader_charge_e": -0.06}, "top_over_the_lowest_form_eV": {"r²SCAN": 1.67}}, {"hop": 3, "between_forms": ["one that isn't listed", "one that isn't listed"], "atoms_that_move_A": [["Al", 2.19]], "Al_at_the_top": {"height_A": 2.04, "neighbours_A": {"Mo": [2.43, 2.44], "Si": [2.56, 2.56, 2.57, 2.6]}, "next_atom_beyond_those_A": 3.17, "Voronoi_volume_A3": 16.5, "Bader_charge_e": 1.93}, "top_over_the_lowest_form_eV": {"r²SCAN": 1.69}}, {"hop": 4, "between_forms": ["D", "E"], "atoms_that_move_A": [["Al", 2.2]], "Al_at_the_top": {"height_A": 2.04, "neighbours_A": {"Mo": [2.43, 2.44], "Si": [2.55, 2.56, 2.57, 2.6]}, "next_atom_beyond_those_A": 3.18, "Voronoi_volume_A3": 16.5, "Bader_charge_e": 1.93}, "top_over_its_two_ends_eV": {"r²SCAN": [0.57, 0.46]}, "top_over_the_lowest_form_eV": {"r²SCAN": 1.7}}, {"hop": 5, "between_forms": ["F", "C"], "atoms_that_move_A": [["Al", 2.38]], "Al_at_the_top": {"height_A": 0.91, "neighbours_A": {"Mo": [2.42, 2.42, 2.42, 2.43]}, "next_atom_beyond_those_A": 3.0, "Voronoi_volume_A3": 17.6, "Bader_charge_e": 1.43}, "top_over_its_two_ends_eV": {"r²SCAN": [1.0, 2.07]}, "top_over_the_lowest_form_eV": {"r²SCAN": 2.52}}], "lowest_route_along_[010]": {"hops_in_a_repeat": 10, "repeat_A": {"[010]": 3.2, "[-301]": 0.0}, "highest_hop": 4, "migration_barrier_eV": {"r²SCAN": 1.7, "PBEsol": 1.51, "RPBE": 1.47}}, "lowest_route_along_[-301]": {"hops_in_a_repeat": 16, "repeat_A": {"[010]": 1.6, "[-301]": 6.19}, "highest_hop": 5, "migration_barrier_eV": {"r²SCAN": 2.52, "PBEsol": 2.23, "RPBE": 2.17}}}], "result": {"in the perfect crystal": {"migration_barrier_eV": {"r²SCAN": 0.6, "PBEsol": 0.62, "RPBE": 0.56}}, "along [010]": {"migration_barrier_eV": {"r²SCAN": 1.7, "PBEsol": 1.51, "RPBE": 1.47}}, "along [-301]": {"migration_barrier_eV": {"r²SCAN": 2.52, "PBEsol": 2.23, "RPBE": 2.17}}, "segregation_energy_eV_negative_if_bound": {"r²SCAN": -1.66, "PBEsol": -1.56, "RPBE": -1.46}, "easiest_top_over_the_lowest_state_in_the_perfect_crystal_eV": {"r²SCAN": 0.03, "PBEsol": -0.05, "RPBE": 0.01}, "easiest_direction_less_the_perfect_crystal_eV": {"r²SCAN": 1.09, "PBEsol": 0.89, "RPBE": 0.91}, "agreement": "The methods agree on the sign. In r²SCAN, PBEsol and RPBE the migration barrier is higher along the boundary. They span 0.20 eV, or 18% of the largest.", "with_the_segregation_energy_counted": {"about": "That difference plus the segregation energy is the change in the activation energy of the flux that this defect carries, while it's dilute and in equilibrium with the perfect crystal. A strongly bound one soon fills its sites, and then gains less. Another defect may carry more.", "easiest_direction_less_the_perfect_crystal_eV": {"r²SCAN": -0.57, "PBEsol": -0.67, "RPBE": -0.55}, "agreement": "The methods agree on the sign. In r²SCAN, PBEsol and RPBE that flux has a lower activation energy along the boundary. They span 0.12 eV, or 18% of the largest."}, "log10_rates": {"about": "The common logarithm of (kT/h) exp(−E/kT), per second, with that migration barrier as E. The prefactor is assumed, and entropies and correlation are left out, so it may be off by a few powers of ten. It's for a defect that is already there.", "at_100_C": {"easiest direction": {"r²SCAN": -10.1, "PBEsol": -7.5, "RPBE": -7.0, "spread": 3.1}, "perfect crystal": {"r²SCAN": 4.8, "PBEsol": 4.5, "RPBE": 5.3, "spread": 0.8}}, "at_400_C": {"easiest direction": {"r²SCAN": 0.4, "PBEsol": 1.8, "RPBE": 2.1, "spread": 1.7}, "perfect crystal": {"r²SCAN": 8.7, "PBEsol": 8.5, "RPBE": 9.0, "spread": 0.5}}}}, "structures": {"of": "Al in place of Si, with one Si vacancy, at the boundary, relaxed in r²SCAN", "cell_A": [[8.0044, 6.1925, 0.0], [-8.0044, 6.1925, 0.0], [0.0, 0.0, 24.2458]], "boundary_at_z_A": 12.12, "symbols": "Mo Mo Mo Mo Mo Si Si Si Si Si Si Si Si Si Si Mo Mo Mo Mo Mo Mo Mo Mo Mo Mo Mo Mo Mo Mo Mo Mo Mo Mo Mo Mo Mo Mo Mo Mo Mo Mo Mo Mo Mo Mo Mo Mo Mo Mo Mo Mo Mo Mo Mo Mo Mo Mo Mo Mo Mo Mo Mo Mo Mo Mo Mo Mo Mo Mo Mo Si Si Si Si Si Si Si Si Si Si Si Si Si Si Si Si Si Si Si Si Si Si Si Si Si Si Si Si Si Si Si Si Si Si Si Si Si Si Si Si Si Si Si Si Si Si Si Si Si Si Si Si Si Si Si Si Si Si Si Si Si Si Si Si Si Si Si Si Si Si Si Si Si Si Si Si Si Si Si Si Si Si Si Si Si Si Si Si Si Si Si Si Si Si Si Si Si Si Si Si Si Si Si Si Si Si Si Si Al", "lowest_form_A": [[-2.4, 10.54, 0.0], [0.8, 10.54, 0.0], [2.4, 4.34, 0.0], [4.0, 10.54, 0.0], [7.2, 10.54, 0.0], [-2.4, 6.36, 0.0], [-4.0, 8.53, 0.0], [0.8, 6.36, 0.0], [-0.8, 8.53, 0.0], [2.4, 0.17, 0.0], [0.8, 2.33, 0.0], [4.0, 6.36, 0.0], [2.4, 8.53, 0.0], [7.2, 6.36, 0.0], [5.6, 8.53, 0.0], [-2.37, 8.06, 2.02], [-0.78, 11.78, 4.04], [-3.99, 9.29, 6.07], [-4.0, 6.82, 8.08], [-2.42, 10.52, 10.09], [-2.42, 8.02, 12.12], [-2.44, 10.52, 14.16], [-4.02, 6.82, 16.16], [-0.81, 9.29, 18.18], [-0.82, 11.78, 20.2], [-2.44, 8.06, 22.22], [0.84, 8.06, 2.02], [2.42, 11.78, 4.04], [-0.79, 9.29, 6.06], [-0.79, 6.83, 8.09], [0.84, 10.55, 10.1], [0.82, 8.02, 12.12], [0.82, 10.55, 14.14], [-0.81, 6.83, 16.15], [2.39, 9.3, 18.18], [2.38, 11.78, 20.2], [0.76, 8.06, 22.22], [2.44, 1.86, 2.02], [4.02, 5.58, 4.04], [0.81, 3.1, 6.06], [0.81, 0.63, 8.09], [2.4, 4.34, 10.13], [2.4, 1.87, 12.12], [2.39, 4.34, 14.12], [0.79, 0.63, 16.16], [3.98, 3.1, 18.18], [3.99, 5.58, 20.2], [2.36, 1.86, 22.22], [4.04, 8.06, 2.02], [5.62, 11.78, 4.04], [2.42, 9.3, 6.07], [2.42, 6.81, 8.09], [4.02, 10.54, 10.12], [3.98, 8.11, 12.12], [4.0, 10.54, 14.13], [2.4, 6.81, 16.16], [5.59, 9.3, 18.18], [5.59, 11.78, 20.2], [3.96, 8.06, 22.22], [7.24, 8.06, 2.02], [8.82, 11.78, 4.04], [5.62, 9.3, 6.06], [5.62, 6.82, 8.08], [7.21, 10.54, 10.1], [7.24, 8.13, 12.12], [7.2, 10.54, 14.14], [5.59, 6.82, 16.16], [8.79, 9.3, 18.18], [8.79, 11.78, 20.2], [7.17, 8.06, 22.22], [-0.78, 10.11, 2.02], [-2.38, 12.19, 2.02], [-3.99, 7.63, 4.04], [-2.38, 9.72, 4.06], [-2.39, 11.35, 6.06], [-2.39, 7.24, 6.09], [-2.38, 8.88, 8.09], [-0.79, 10.94, 8.12], [-2.38, 6.42, 10.11], [-4.0, 8.47, 10.11], [-4.01, 8.47, 14.13], [-2.4, 6.42, 14.13], [-0.81, 10.94, 16.12], [-2.4, 8.88, 16.15], [-2.42, 7.24, 18.16], [-2.42, 11.35, 18.18], [-2.42, 9.72, 20.18], [-4.02, 7.63, 20.21], [-2.42, 12.19, 22.22], [-0.82, 10.11, 22.22], [2.42, 10.11, 2.02], [0.82, 12.19, 2.02], [-0.78, 7.63, 4.04], [0.82, 9.72, 4.06], [0.81, 11.35, 6.06], [0.82, 7.24, 6.09], [0.8, 8.88, 8.1], [2.4, 10.95, 8.13], [0.8, 6.42, 10.12], [-0.79, 8.55, 10.2], [0.76, 12.26, 12.12], [2.38, 10.06, 12.12], [-0.8, 8.55, 14.05], [0.78, 6.42, 14.13], [2.38, 10.95, 16.12], [0.78, 8.88, 16.15], [0.79, 7.24, 18.16], [0.79, 11.35, 18.18], [0.78, 9.72, 20.18], [-0.82, 7.63, 20.21], [0.78, 12.19, 22.22], [2.38, 10.11, 22.22], [4.02, 3.92, 2.02], [2.42, 6.0, 2.02], [0.82, 1.44, 4.04], [2.42, 3.52, 4.06], [2.42, 5.16, 6.06], [2.41, 1.05, 6.09], [2.41, 2.68, 8.08], [4.02, 4.75, 8.13], [2.41, 0.21, 10.13], [0.8, 2.29, 10.1], [2.4, 6.08, 12.12], [4.03, 3.86, 12.12], [0.79, 2.29, 14.14], [2.4, 0.21, 14.12], [4.01, 4.75, 16.12], [2.39, 2.68, 16.16], [2.39, 1.05, 18.16], [2.39, 5.16, 18.18], [2.38, 3.53, 20.18], [0.78, 1.44, 20.21], [2.38, 6.0, 22.22], [3.98, 3.92, 22.22], [5.62, 10.11, 2.02], [4.02, 12.19, 2.02], [2.42, 7.63, 4.04], [4.02, 9.72, 4.06], [4.01, 11.35, 6.06], [4.02, 7.24, 6.09], [4.02, 8.87, 8.08], [5.61, 10.96, 8.11], [4.0, 6.4, 10.12], [2.4, 8.48, 10.11], [4.02, 12.25, 12.12], [5.6, 10.09, 12.12], [2.39, 8.48, 14.14], [3.99, 6.4, 14.13], [5.59, 10.96, 16.14], [4.0, 8.88, 16.16], [3.99, 7.24, 18.16], [3.98, 11.35, 18.18], [3.98, 9.72, 20.18], [2.38, 7.63, 20.21], [3.98, 12.19, 22.22], [5.58, 10.11, 22.22], [8.82, 10.11, 2.02], [7.22, 12.19, 2.02], [5.62, 7.63, 4.04], [7.22, 9.72, 4.06], [7.22, 11.35, 6.06], [7.22, 7.24, 6.09], [7.21, 8.87, 8.08], [8.82, 10.96, 8.11], [7.22, 6.36, 10.14], [5.62, 8.47, 10.12], [7.2, 12.25, 12.12], [8.79, 10.08, 12.12], [5.6, 8.47, 14.12], [7.2, 6.36, 14.11], [8.8, 10.96, 16.14], [7.19, 8.87, 16.16], [7.19, 7.24, 18.16], [7.19, 11.35, 18.18], [7.19, 9.72, 20.18], [5.59, 7.63, 20.21], [7.19, 12.19, 22.22], [8.79, 10.11, 22.22], [-2.37, 12.26, 12.12]], "top_of_the_easiest_route_A": [[-2.4, 10.54, 0.0], [0.8, 10.54, 0.0], [2.4, 4.34, 0.0], [4.0, 10.54, 0.0], [7.2, 10.54, 0.0], [-2.4, 6.36, 0.0], [-4.0, 8.53, 0.0], [0.8, 6.36, 0.0], [-0.8, 8.53, 0.0], [2.4, 0.17, 0.0], [0.8, 2.33, 0.0], [4.0, 6.36, 0.0], [2.4, 8.53, 0.0], [7.2, 6.36, 0.0], [5.6, 8.53, 0.0], [-2.42, 8.05, 2.01], [-0.82, 11.77, 4.03], [-4.02, 9.3, 6.04], [-4.08, 6.78, 7.94], [-2.37, 10.6, 10.15], [-2.33, 8.12, 12.28], [-2.39, 10.57, 14.14], [-3.99, 6.83, 16.19], [-0.78, 9.31, 18.19], [-0.78, 11.78, 20.21], [-2.38, 8.06, 22.23], [0.78, 8.05, 2.01], [2.38, 11.77, 4.02], [-0.82, 9.3, 6.06], [-0.79, 6.83, 8.06], [0.79, 10.56, 10.11], [0.82, 8.09, 12.14], [0.83, 10.56, 14.14], [-0.77, 6.83, 16.18], [2.42, 9.3, 18.19], [2.42, 11.78, 20.21], [0.82, 8.06, 22.23], [2.38, 1.86, 2.01], [3.99, 5.58, 4.03], [0.79, 3.1, 6.06], [0.77, 0.62, 8.08], [2.35, 4.43, 10.15], [2.39, 1.86, 12.16], [2.43, 4.36, 14.12], [0.82, 0.64, 16.17], [4.02, 3.11, 18.19], [4.02, 5.59, 20.21], [2.42, 1.87, 22.22], [3.98, 8.05, 2.01], [5.59, 11.77, 4.02], [2.38, 9.28, 6.05], [2.4, 6.82, 8.09], [3.95, 10.53, 10.12], [4.02, 8.09, 12.14], [4.04, 10.55, 14.16], [2.42, 6.83, 16.16], [5.62, 9.3, 18.19], [5.62, 11.78, 20.21], [4.03, 8.06, 22.23], [7.18, 8.05, 2.01], [8.79, 11.77, 4.04], [5.59, 9.3, 6.06], [5.58, 6.82, 8.08], [7.23, 10.5, 10.12], [7.2, 8.08, 12.13], [7.23, 10.55, 14.15], [5.62, 6.83, 16.17], [8.82, 9.3, 18.19], [8.82, 11.78, 20.21], [7.23, 8.06, 22.23], [-0.81, 10.11, 2.03], [-2.42, 12.19, 2.02], [-4.02, 7.63, 4.03], [-2.42, 9.72, 4.06], [-2.43, 11.35, 6.06], [-2.41, 7.23, 6.07], [-2.47, 8.87, 8.08], [-0.82, 10.95, 8.1], [-2.4, 12.28, 12.12], [-0.76, 10.1, 12.13], [-3.99, 8.49, 14.15], [-2.37, 6.42, 14.16], [-0.78, 10.97, 16.14], [-2.38, 8.88, 16.18], [-2.38, 7.25, 18.18], [-2.38, 11.36, 18.2], [-2.38, 9.72, 20.19], [-3.99, 7.64, 20.22], [-2.39, 12.19, 22.23], [-0.79, 10.12, 22.23], [2.39, 10.11, 2.02], [0.78, 12.18, 2.02], [-0.81, 7.63, 4.04], [0.78, 9.71, 4.06], [0.78, 11.35, 6.05], [0.77, 7.23, 6.1], [0.78, 8.87, 8.08], [2.39, 10.95, 8.09], [0.75, 6.41, 10.12], [-0.81, 8.46, 10.14], [0.82, 12.26, 12.1], [2.41, 10.09, 12.12], [-0.76, 8.5, 14.18], [0.8, 6.41, 14.11], [2.42, 10.97, 16.15], [0.83, 8.89, 16.18], [0.82, 7.25, 18.17], [0.82, 11.36, 18.2], [0.82, 9.73, 20.19], [-0.78, 7.64, 20.22], [0.81, 12.19, 22.23], [2.41, 10.12, 22.23], [3.99, 3.92, 2.03], [2.39, 5.99, 2.02], [0.78, 1.44, 4.03], [2.38, 3.52, 4.06], [2.39, 5.15, 6.07], [2.36, 1.05, 6.05], [2.45, 2.66, 8.14], [3.99, 4.73, 8.15], [2.43, 0.28, 10.07], [0.83, 2.32, 10.1], [2.4, 6.1, 12.11], [4.01, 3.79, 12.03], [0.83, 2.28, 14.13], [2.44, 0.22, 14.12], [4.02, 4.77, 16.14], [2.42, 2.69, 16.17], [2.42, 1.06, 18.17], [2.42, 5.17, 18.19], [2.42, 3.53, 20.19], [0.82, 1.45, 20.22], [2.42, 6.0, 22.23], [4.01, 3.92, 22.23], [5.59, 10.11, 2.02], [3.99, 12.18, 2.02], [2.38, 7.63, 4.04], [3.99, 9.72, 4.06], [3.99, 11.33, 6.04], [3.98, 7.24, 6.09], [4.0, 8.89, 8.07], [5.6, 11.02, 8.17], [4.0, 6.42, 10.11], [2.4, 8.51, 10.1], [4.07, 12.27, 12.11], [5.61, 10.13, 12.1], [2.42, 8.5, 14.14], [4.02, 6.41, 14.12], [5.62, 10.97, 16.16], [4.02, 8.88, 16.18], [4.02, 7.25, 18.17], [4.02, 11.36, 18.2], [4.02, 9.72, 20.19], [2.42, 7.64, 20.22], [4.02, 12.19, 22.23], [5.62, 10.12, 22.23], [8.79, 10.11, 2.03], [7.19, 12.18, 2.02], [5.59, 7.63, 4.04], [7.19, 9.72, 4.07], [7.18, 11.35, 6.07], [7.19, 7.24, 6.08], [7.2, 8.89, 8.08], [8.79, 10.96, 8.11], [7.19, 6.42, 10.11], [5.6, 8.51, 10.09], [7.14, 12.28, 12.06], [8.8, 10.07, 12.13], [5.62, 8.5, 14.14], [7.22, 6.42, 14.13], [8.83, 10.96, 16.14], [7.22, 8.88, 16.17], [7.22, 7.25, 18.17], [7.23, 11.36, 18.2], [7.22, 9.72, 20.19], [5.62, 7.64, 20.22], [7.22, 12.19, 22.23], [8.82, 10.12, 22.23], [-3.16, 7.45, 10.09]]}, "run_times": ["search for forms and paths on the learned potential PET-MAD (179 atoms): 986 s on 16 vCPUs (Intel Xeon).", "r²SCAN relaxations of forms, paths and saddles in the DFT code, 11 runs (179 atoms): 28 to 188 s each on one H100.", "force constants on the learned potential PET-MAD, from which DFT's optimiser starts, 9 runs (179 atoms): 109 to 423 s each on 8 vCPUs (AMD EPYC, Intel Xeon).", "search for forms and paths on the learned potential PET-MAD, 10 runs (80 to 179 atoms): 2 to 506 s each on 8 vCPUs (AMD EPYC, Intel Xeon).", "r²SCAN single point, with a search for lower electronic states, in the DFT code, 13 runs (179 to 432 atoms): 36 to 69 s each on one H100.", "PBEsol stresses of the perfect crystal, for its lattice, in the DFT code (3 atoms): 20 s on 16 vCPUs (AMD EPYC).", "PBEsol single point, with a search for lower electronic states, in the DFT code, 6 runs (179 to 432 atoms): 18 to 35 s each on one H100.", "RPBE stresses of the perfect crystal, for its lattice, in the DFT code (3 atoms): 19 s on 16 vCPUs (AMD EPYC).", "RPBE single point, with a search for lower electronic states, in the DFT code, 6 runs (179 to 432 atoms): 18 to 32 s each on one H100.", "r²SCAN single point, with a search for lower electronic states, in the DFT code (180 atoms): 566 s on 16 vCPUs (AMD EPYC).", "PBEsol single point, with a search for lower electronic states, in the DFT code (180 atoms): 156 s on 16 vCPUs (AMD EPYC).", "RPBE single point, with a search for lower electronic states, in the DFT code (180 atoms): 185 s on 16 vCPUs (AMD EPYC).", "r²SCAN relaxations of forms, paths and saddles in the DFT code, 6 runs (80 atoms): 116 to 565 s each on 8 vCPUs (AMD EPYC 9755, Intel Xeon).", "r²SCAN single point, with a search for lower electronic states, in the DFT code, 8 runs (80 to 81 atoms): 231 to 701 s each on 8 vCPUs (AMD EPYC, AMD EPYC 9755, Intel Xeon).", "PBEsol single point, with a search for lower electronic states, in the DFT code, 5 runs (80 to 81 atoms): 78 to 140 s each on 8 vCPUs (AMD EPYC, AMD EPYC 9755, Intel Xeon, Intel Xeon 6975P-C).", "RPBE single point, with a search for lower electronic states, in the DFT code, 5 runs (80 to 81 atoms): 99 to 299 s each on 8 vCPUs (AMD EPYC, AMD EPYC 9755, Intel Xeon).", "r²SCAN relaxation (80 atoms): 84 s on 8 vCPUs (AMD EPYC 9755).", "rev-vdW-DF2 stresses of the perfect crystal, for its lattice, in the DFT code (3 atoms): 36 s on 16 vCPUs (Intel Xeon).", "rev-vdW-DF2 single point, with a search for lower electronic states, in the DFT code, 2 runs (80 to 81 atoms): 112 to 160 s each on 8 vCPUs (AMD EPYC, AMD EPYC 9755).", "r²SCAN relaxation (431 atoms): 20 s on one H100.", "rev-vdW-DF2 single point, with a search for lower electronic states, in the DFT code, 2 runs (431 to 432 atoms): 23 to 34 s each on one H100."]}